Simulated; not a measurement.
{"formula": "FeGe2", "space_group": "I4/mcm", "property": "relaxed structure and ground state", "method": {"name": "revPBE", "program": "dft", "in_general": "The crystal is relaxed with density functional theory in a plane-wave PAW code, using revPBE, a GGA functional, with spin. DFT starts from a learned potential's guess (PET-MAD or PET-OMat) where that lies near the starting structure, and from the starting structure too where the guess goes far. A few collinear magnetic orders are tried wherever a moment survives, and the relaxation keeps the starting symmetry unless such an order lowers it. All this is at 0 K, for perfectly ordered crystals, without zero-point energy, spin–orbit coupling, a Hubbard U or long-range dispersion forces."}, "structure": {"cell": {"a": 5.952, "c": 4.969}, "sites": [["Fe", "4a", 0, 0, 0.25], ["Ge", "8h", 0.1559, 0.6559, 0]], "relaxed_in": "revPBE", "starting_structure": "a calculated one from the Materials Project", "before_relaxation": {"space_group": "I4/mcm", "cell": {"a": 5.919, "c": 4.903}, "sites": [["Fe", "4a", 0, 0, 0.25], ["Ge", "8h", 0.1549, 0.6549, 0]]}}, "values": {"volume_Å3_per_atom": 14.67, "density_g_per_cm3": 7.59, "formation_energy_eV_per_atom": -0.037, "band_gap_eV": 0.0, "magnetic_order": "antiferromagnetic", "net_spin_moment_μB_per_formula_unit": 0.0, "largest_atomic_spin_moment_μB": 1.62}, "notes_on_the_results": {"notes": ["Relaxed FeGe₂: space group I4/mcm, 6 atoms in the primitive cell, 14.67 Å³ per atom, 7.59 g/cm³", "Neighbours: Fe has 2 Fe at 2.48 Å and 8 Ge at 2.57 Å. Ge has 4 Fe at 2.57 Å and 3 Ge (1 at 2.62 and 2 at 2.95 Å).", "Formation energy: −0.037 eV per atom, from ferromagnetic bcc Fe (space group Im-3m) and Ge (space group Fd-3m).", "Magnetism: antiferromagnetic, with no net moment. Spins are parallel out to 2.48 Å, and opposed in all of the Fe–Fe pairs at 4.21 Å and in all at 4.89 Å. The spins form alternating (100) layers, 3.0 Å apart. The moments within atomic spheres, whose radii are about 0.4 of each atom's shortest bond and so grow with it, are Fe ±1.62 μB.", "This is the lowest state found from 17 collinear starts. On the structure relaxed from parallel spins, rougher runs with fewer k-points give the states these energies in meV per Fe, by the share of Fe–Fe pairs that are opposed: none at 2.48 Å, 3/4 at 4.21 Å and half at 5.95 Å, −29; this order (none at 2.48 Å, all at 4.21 Å and none at 5.95 Å), −25; none at 2.48 Å, half at 4.21 Å and all at 5.95 Å, −21; none at 2.48 Å, half at 4.21 Å and half at 5.95 Å, −19.6; parallel, 0; all at 2.48 Å, all at 4.21 Å and none at 5.95 Å, +161. With the full k-points, and relaxed only where that promised a gain, this state lies 29 meV per Fe below parallel spins. Relaxing this order promised next to no gain, so its structure is the one to which the parallel start relaxed. The order that is lowest in the list ends 0.9 meV per Fe above this one. The list leaves out further states, from +40 up.", "Band gap (revPBE): none, as the valence and conduction bands overlap, by at least 0.54 eV. The density of states at the Fermi level, averaged over about 0.1 eV, is 0.26 per eV per atom."]}, "run_times": {"this_calculation": ["revPBE single point, 18 runs: from 4 s (6 atoms, 5×5×5 k-mesh, spin-polarised) to 15 s (24 atoms, 108 k-points, spin-polarised, light settings) on 4 vCPUs, summing to 2.8 min.", "revPBE single point, 7 runs (spin-polarised): from 5 s (12 atoms, 180 k-points, light settings) to 36 s (24 atoms, 384 k-points) on 16 vCPUs, summing to 1.7 min.", "revPBE relaxation (6 atoms, 8×8×8 k-mesh, spin-polarised, 5 steps): 9 s on 4 vCPUs (AMD EPYC).", "revPBE relaxation, 2 runs (spin-polarised): 12 s (6 atoms, 10×10×10 k-mesh, 6 steps) and 22 s (24 atoms, 128 k-points, 5 steps) on 16 vCPUs (Intel Xeon).", "revPBE single point, 2 runs (6 atoms, spin-polarised): 8 s (7×7×7 k-mesh, light settings) and 28 s (10×10×10 k-mesh) on 4 vCPUs (AMD EPYC).", "revPBE single point (6 atoms, 10×10×10 k-mesh, spin-polarised): 53 s on 16 vCPUs (AMD EPYC).", "revPBE relaxation (6 atoms, 8×8×8 k-mesh, spin-polarised, 5 steps): 78 s on 4 vCPUs (AMD EPYC).", "revPBE single point with band energies, 4 runs (12 atoms, 768 k-points, spin-polarised): from 8 s (bands at 13 k-points) to 36 s (bands at 406 k-points) on 16 vCPUs (AMD EPYC), summing to 70 s.", "Together these used 88 vCPU-minutes."]}}